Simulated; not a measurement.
{"formula": "SrHfTeO6", "space_group": "P-31c", "property": "Seebeck coefficient against doping and temperature", "of": {"carriers": "holes"}, "method": {"name": "Boltzmann equation at a constant relaxation time, on r²SCAN's bands with spin–orbit coupling", "program": "The DFT code and BoltzTraP2 26.3.1", "known_error": "In our only tests with gaps over 1 eV in r²SCAN, on three oxides and TiCoSb, whose gaps reach 2.2 eV, it fell short of all 14 measured coefficients, typically by a third. Our checks add no k-points between the lines that a note describes, so a value can occasionally be off by several times what they show, above all where many bands cross near an edge, as in a supercell."}, "notes": ["Each mass is that of one parabolic band with as many holes and the same conductivity or Seebeck coefficient.", "The values without an axis are for grains of all orientations side by side.", "While one sign of carrier conducts, the coefficient depends on how the relaxation time changes with energy, and not on its length. The second set of values has scattering in proportion to the density of states, which in doped crystals missed measurements by more, nearly always falling short, and sometimes had the wrong sign.", "Doping only moves the Fermi level in the static crystal's bands, which is crude at 10²¹ per cm³. Phonon drag and polarons are left out, and whether the crystal can be so doped or so heated isn't calculated.", "The remaining notes are on the crystal's structure and ground state.", "The gap in r²SCAN is typically 20 to 30% too narrow, by our tests."], "caution": "Some of these results are doubtful; see the notes after them.", "values": {"net_doping_per_cm3": [1e+18, 1e+19, 1e+20, 1e+21], "seebeck_coefficient_microvolt_per_K": {"300 K": [716, 518, 321, 137], "600 K": [794, 595, 397, 202], "900 K": [836, 638, 439, 243]}, "seebeck_coefficient_with_scattering_by_density_of_states_microvolt_per_K": {"300 K": [656, 458, 261, 76], "600 K": [749, 551, 353, 161], "900 K": [804, 606, 408, 214]}, "seebeck_coefficient_by_axis_microvolt_per_K": {"a": {"300 K": [718, 519, 322, 137], "600 K": [792, 594, 396, 200], "900 K": [834, 636, 438, 241]}, "c": {"300 K": [710, 512, 316, null], "600 K": [null, null, null, null], "900 K": [null, null, null, null]}}, "conductivity_over_relaxation_time_1e18_per_ohm_m_s": {"300 K": [0.0062, 0.062, 0.61, 4.8], "600 K": [0.0033, 0.033, 0.33, 2.9], "900 K": [0.0023, 0.023, 0.23, 2.1]}, "conductivity_over_relaxation_time_by_axis_1e18_per_ohm_m_s": {"a": {"300 K": [0.0072, 0.072, 0.71, 5.7], "600 K": [0.0038, 0.038, 0.38, 3.4], "900 K": [0.0026, 0.026, 0.26, 2.4]}, "c": {"300 K": [0.0042, 0.042, 0.41, null], "600 K": [null, null, null, null], "900 K": [null, null, null, null]}}, "fermi_level_below_the_valence_band_top_eV": {"300 K": [-0.16, -0.1, -0.04, 0.03], "600 K": [-0.39, -0.27, -0.15, -0.02], "900 K": [-0.63, -0.45, -0.27, -0.09]}, "conductivity_mass_in_electron_masses": {"300 K": [4.5, 4.5, 4.6, 5.8], "600 K": [8.5, 8.5, 8.6, 9.7], "900 K": [12, 12, 12, 13]}, "seebeck_mass_in_electron_masses": {"300 K": [5.6, 5.6, 5.6, 5.4], "600 K": [5.1, 5.1, 5.1, 4.9], "900 K": [4.7, 4.7, 4.7, 4.6]}, "highest_power_factor_over_relaxation_time_1e10_W_per_m_K2_s": {"300 K": 9.8, "600 K": 12, "900 K": 12}, "doping_at_that_power_factor_per_cm3": {"300 K": 6e+20, "600 K": 1e+21, "900 K": 1e+21}, "seebeck_coefficient_at_that_power_factor_microvolt_per_K": {"300 K": 180, "600 K": 202, "900 K": 243}, "gap_of_these_bands_eV": 3.7}, "structure": {"cell": {"a": 5.388, "c": 10.554}, "sites": [["Sr", "2b", 0, 0, 0], ["Hf", "2c", "1/3", "2/3", 0.25], ["Te", "2d", "2/3", "1/3", 0.25], ["O", "12i", 0.0217, 0.3886, 0.6468]], "relaxed_in": "r²SCAN", "starting_structure": "a calculated one from the Alexandria database"}, "ground_state": {"method": "r²SCAN", "program": "dft", "energy_above_hull_meV_per_atom": 12, "magnetic_order": "none"}, "notes_on_the_results": {"notes": ["The bands have a gap of 3.70 eV, against a gap of 3.70 eV without spin–orbit coupling.", "Within 0.3 eV of their top, the valence bands have maxima at M (3 valleys), at L (3 valleys, 0.08 eV lower), at Γ (one valley, 0.11 eV lower), at Γ (one valley, 0.14 eV lower) and further off at other points. Valleys with a barrier of under 15 meV between them count as one. Where two bands cross, the interpolation can make the crossing look like a valley.", "The sums count the calculated bands' states within 1.2 eV of the band edges, with BoltzTraP2's limit on the Fermi function's argument (fd._FD_XMAX) set to 60. For the second set, our script finds the mean squared velocity at each energy in bins of 0.005 meV, on up to eight randomly shifted k-meshes.", "BoltzTraP2 interpolated the bands from 109 k-points that symmetry leaves distinct, and misses further points near the edges by about 2 meV. The crystal's lattice planes lie up to 10.6 Å apart, so each k-point near a band edge was put on a line of 16 across the zone, at right angles to those planes. As a check, the sums were repeated with lines of half as many, and with a Fourier series that is smoother from one line to the next, each time with other random shifts. That changes the given tables of Seebeck coefficients and conductivities by 4% or less, with a coefficient's size taken as at least 86 μV/K and at most 500. Any that it changes by over 5%, or doesn't give, is null, as is an axis's coefficient wherever its conductivity is. So is any mass or power factor that rests on one, or itself changes by over 10%, or whose best doping isn't settled.", "The highest power factor is sought among the dopings of 10¹⁷ to 10²¹ per cm³ that give the coefficient the carriers' own sign, and leave the Fermi level within 0.5 eV of the gap. At 600 and 900 K it is still rising at one of those limits."]}, "run_times": {"this_property": ["r²SCAN+SOC single point with band energies, 2 runs (18 atoms, 48 k-points): 23 s (bands at 28 k-points) and 37 s (bands at 47 k-points) on 16 vCPUs (Intel Xeon).", "r²SCAN+SOC single point with band energies (18 atoms, 48 k-points, bands at 80 k-points): 62 s on 16 vCPUs (Intel Xeon).", "BoltzTraP2, band interpolation and Boltzmann transport, 3 runs (18 atoms, 18 bands): from 15 s (57 irreducible k-points) to 22 s (109 irreducible k-points) on 4 vCPUs (AMD EPYC), summing to 53 s.", "BoltzTraP2, band interpolation and search for valleys (18 atoms, 18 bands, 35 irreducible k-points): 3 s on 4 vCPUs (AMD EPYC).", "Together these used 36 vCPU-minutes."]}}